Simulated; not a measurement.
{"formula": "TiMnNi2Ir2Al2", "space_group": "P-4m2", "property": "optical response and colour of a metal", "method": {"name": "r²SCAN", "program": "dft", "known_error": "In our tests on 21 metals, its reflectance near 633 nm missed the measured one by 4 percentage points in the median, but by 19 to 28 in copper, TiN and AuAl₂, and in an earlier test by 38 in VN."}, "notes": ["The spectrum is that of independent particles, without local fields or spin–orbit coupling. The free electrons' damping isn't calculated, but taken as 0.1 eV. The transitions between bands are smeared by 0.1 eV, and their lifetimes, which would smooth peaks and dips, are left out.", "A reflectance is a flat surface's at normal incidence, and the colour is that of its mirror reflection in daylight. They and ε are means over polarisations. The film is free-standing and has that mean ε, and the sunlight is AM1.5G. The sphere is far smaller than the wavelength, and a value for a range is a mean over photon energy.", "These are the figures of the magnetic order that is given, and can change much with that order. The plasma energy and colour can be far off if the moments are false.", "The lowest plasmon is taken as the first energy at which ε₁ rises through zero with an ε₂ under 2, or under 5 if that zero is sharp. The strongest peak of energy loss can lie far higher. Over 8 eV ε₁ often grazes zero, so the plasmon can be many eV wide, and another zero could have counted. Its energy hasn't been tested against measurement.", "The remaining notes are on the crystal's structure and ground state.", "r²SCAN can give a metal moments that are too large, or that the real one lacks, and can choose the wrong order."], "caution": "The crystal's structure or ground state is in some doubt; see the notes after the results.", "structure": {"cell": {"a": 4.075, "c": 6.388}, "sites": [["Ti", "1a", 0, 0, 0], ["Mn", "1c", 0.5, 0.5, 0.5], ["Ni", "2g", 0, 0.5, 0.2576], ["Ir", "2g", 0, 0.5, 0.7557], ["Al", "1b", 0.5, 0.5, 0], ["Al", "1d", 0, 0, 0.5]], "relaxed_in": "r²SCAN", "starting_structure": "a calculated one from the Open Quantum Materials Database"}, "values": {"unscreened_plasma_energy_of_free_electrons_eV": 4.21, "least_unscreened_plasma_energy_over_polarisations_eV": 3.49, "polarisation_of_plasmon_and_onset": "along c", "lowest_plasmon_eV": 19.23, "interband_onset_eV": null, "reflectance_percent": {"450 nm": 50, "550 nm": 54, "633 nm": 55, "650 nm": 55}, "permittivity_at_633_nm": {"ε1": 7.4, "ε2": 25}, "interband_ε2": {"0.5 eV": 23, "0.75 eV": 15, "1 eV": 17, "1.25 eV": 23, "1.5 eV": 22, "2 eV": 25, "3 eV": 15, "5 eV": 9.3}, "colour_CIELAB": {"L*": 79, "a*": 0, "b*": 5, "C*": 5}, "sunlight_absorbed_by_an_opaque_piece_percent": 46, "daylight_through_a_10_nm_film_percent": 19, "width_of_hyperbolic_range_eV": 0.0, "absorption_of_a_small_sphere_in_water_um2_per_um3": {"400 to 700 nm": 12, "700 to 1350 nm": 4.1}, "mean_interband_ε2_from_800_to_2500_nm": 19}, "ground_state": {"method": "r²SCAN", "program": "dft", "energy_above_hull_meV_per_atom": 33, "magnetic_order": "ferromagnetic", "kind_of_order_is_decided_in_this_method": false}, "notes_on_the_results": {"notes": ["The free electrons' plasma energy is 4.21 eV (3.5 across c and 5.4 along c). The plasmon is given for light polarised along c, where the crystal conducts best. That polarisation's ε₁ first rises through zero at 0.96 eV, but with an ε₂ of 19 that is too damped to count as a plasmon. The lowest zero that is sharp, or has little loss, is the plasmon at 19.23 eV.", "Up to 8 eV, the mean ε₂ of the transitions between bands has a local peak of 26 at 1.8 eV. For light polarised along c, the ε₂ of the transitions between bands is already over 1 at 0.3 eV, the lowest energy that is looked at, so no onset is given. A clear window, in which it stays under 1 just above the plasmon, is looked for only where the plasmon lies under 5 eV.", "At 633 nm, by axis, ε is 12 + 27i across c and −2.5 + 22i along c. Depending on the polarisation, it reflects 54% across c and 57% along c, a contrast of 3 points.", "The absorption of a small sphere of it in water has no strong, clear peak between 0.5 and 5 eV, but rises to 55 μm² per μm³ by 5 eV. The sphere's plasmon needs ε₁ near −3.5 and a small ε₂.", "From 1.78 eV to 2.54 eV, ε₁ is negative for one polarisation and positive for another, and that is the widest of several such stretches. But to count as hyperbolic it has to be larger in size than ε₂ in both, and no such range is 0.05 eV wide. Within that stretch it comes nearest at 1.92 eV, where ε is 13 + 27i across c and −3.3 + 23i along c.", "The remaining notes are on the crystal's structure and ground state.", "The magnetic order is undecided, since the lowest states are too close to rank with confidence."]}, "run_times": {"this_property": ["r²SCAN single point with independent-particle optics (8 atoms, 800 k-points, 400-point k-mesh for the optics, 121 bands, k·p interpolation between the k-points, spin-polarised): 2.4 min on 4 vCPUs (AMD EPYC)."]}}